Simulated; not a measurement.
{"material": "amorphous In₈₄Zn₁₆ oxide", "family": "amorphous oxide semiconductors", "design": {"base": "In", "second": "Zn", "second_percent": 16, "third": null, "third_percent": 0, "fourth": null, "fourth_percent": 0}, "nominal_atomic_percent": {"In": 34.71, "O": 58.68, "Zn": 6.61}, "method": "One cell of this glass, which learned potentials quenched from the melt and DFT then relaxed. One cell's values scatter about the glass's. Springs kept the hot anions from pairing. So fast a quench leaves more disorder than a real glass has, and the composition may really crystallise or unmix. VASP then calculated the cells in r²SCAN+rVV10 at one k-point, without spin. A cell counts as relaxed if no force is over 0.15 eV/Å. A learned potential proposes how the ions follow a strain or a field, and directions in which it slides are pinned. That can leave one cell's modulus a fifth too high. The moduli are Voigt's averages, an upper bound. Neighbours are counted within 1.32 times the cation's usual distance to its three nearest anions, and their means are over the cations. The mean bond length averages each kind of bond's median. The formation energy is from the elements' crystals and molecules, whose runs had their own cutoff and k-meshes, with no correction. The electrons' responses are plain r²SCAN's. ε∞ is from our DFT code, by perturbation theory on a 3×3×3 mesh, with the cells as VASP had relaxed them. The ions' part of κ is VASP's, with Born charges from a finite field at one k-point. The spectrum is VASP's, of independent electrons on a 3×3×3 mesh, with the empty bands raised by HSE06's shift. Tauc's line is fitted where α is 30,000 to 200,000 per cm, and no gap is given where it ends well below the cells' lowest transitions. The index is at 633 nm, from our DFT code's ε∞, with that spectrum's dispersion.", "check_against_measurements": {"summary": "Against measurements on dense films and bulk glasses of oxides and oxynitrides, this method's mean error, and its root-mean-square error in a change, were: density 1% low and 5% (45 cases); Young's modulus 18% low and 21% (29 cases); index 1% high and 3% (34 cases); dielectric constant κ 3% low and 37% (76 cases); Tauc gap 13% low and 23% (31 cases, and 1 with no value). Over amorphous materials of all sorts, they were 1% high and 2% for 50 bond lengths, and 1% high and 13% for 53 coordination numbers. No formation energy or thermal conductivity was compared. Those cases had ε∞ from VASP's finite field at one k-point, so the index and κ with our DFT code's ε∞ haven't been compared with measurements.", "properties": {"density": {"bar": "met", "least_change_taken_as_resolved": "12%"}, "Young's modulus": {"bar": "missed, with an error in a change of 21% (23% among films), against a bar of 11% and 64% for predicting no change", "least_change_taken_as_resolved": "26%"}, "refractive index": {"bar": "missed, with an error in a change of 4.1% among films, against a bar of 3.5% and 19% for predicting no change", "least_change_taken_as_resolved": "7%"}, "dielectric constant κ": {"bar": "missed, with an error in a change of 37% (45% among films), against a bar of 15% and 90% for predicting no change", "least_change_taken_as_resolved": "57%"}, "mean bond length": {"bar": "missed, with an error in a change of 2.7% among films, against a bar of 2% and 22% for predicting no change", "least_change_taken_as_resolved": "4%"}, "mean coordination number": {"bar": "missed, with an error in a change of 13% (15% among films), against a bar of 10% and 69% for predicting no change", "least_change_taken_as_resolved": "17%"}}}, "atoms_in_the_cell": {"In": 34, "O": 58, "Zn": 7}, "density_g_per_cm3": 6.556, "youngs_modulus_gpa": 93.638, "mean_coordination": 5.268, "mean_bond_length_angstrom": 2.131, "formation_energy_ev_per_atom": -1.702, "static_dielectric_constant": 15.389, "refractive_index": 2.262, "bulk_modulus_gpa": 100.729, "shear_modulus_gpa": 34.808, "electronic_dielectric_constant": 4.603, "hse06_gap_between_levels_at_gamma_ev": 1.927, "failures": [], "structure_from_the_learned_potential": {"cubic_cell_side_angstrom": 11.036, "positions_angstrom": {"In": [[9.615, 2.162, 9.617], [10.138, 4.921, 7.813], [2.189, 3.34, 10.306], [7.492, 8.109, 2.559], [10.0, 9.776, 8.712], [5.922, 1.597, 4.601], [4.506, 4.126, 6.025], [4.607, 8.64, 7.889], [0.665, 0.288, 0.512], [5.155, 7.189, 0.304], [1.738, 0.631, 8.367], [2.032, 9.417, 5.932], [1.922, 8.404, 10.653], [10.755, 0.599, 5.695], [7.852, 6.92, 9.248], [0.126, 2.843, 2.316], [2.222, 5.989, 8.227], [6.955, 9.972, 10.081], [7.555, 9.605, 5.613], [6.058, 4.972, 3.167], [2.509, 11.007, 3.041], [5.51, 4.337, 9.294], [1.109, 3.476, 5.458], [2.219, 5.441, 1.906], [10.076, 7.621, 6.207], [3.575, 2.761, 2.477], [5.846, 10.633, 2.125], [1.592, 8.159, 3.014], [8.23, 4.753, 0.705], [8.952, 3.505, 4.688], [7.48, 1.774, 7.472], [6.961, 6.234, 6.052], [4.679, 7.808, 4.39], [9.703, 6.108, 3.417]], "O": [[8.999, 9.412, 1.932], [0.409, 6.598, 2.404], [6.602, 3.792, 1.61], [6.067, 8.195, 6.274], [0.318, 6.744, 7.595], [3.13, 7.151, 0.819], [3.145, 1.549, 9.667], [3.204, 10.402, 7.347], [1.969, 1.515, 1.714], [9.04, 10.89, 4.866], [10.28, 1.013, 1.777], [0.391, 10.278, 7.217], [0.816, 4.205, 0.756], [8.706, 2.793, 0.222], [0.993, 1.91, 6.824], [8.556, 6.297, 7.353], [8.652, 6.637, 1.573], [3.243, 9.254, 3.908], [5.219, 5.852, 4.932], [8.868, 9.0, 7.167], [6.019, 7.987, 9.382], [4.902, 3.41, 3.94], [1.172, 10.748, 4.524], [5.402, 10.554, 8.795], [7.306, 2.805, 5.643], [3.074, 7.735, 9.067], [6.217, 0.633, 0.291], [1.678, 9.662, 1.494], [9.201, 5.383, 9.892], [3.548, 4.061, 0.925], [8.711, 7.713, 4.54], [8.588, 0.392, 8.958], [5.728, 6.877, 2.409], [2.936, 6.56, 3.567], [9.231, 2.99, 7.778], [6.506, 5.677, 10.543], [7.817, 5.262, 4.334], [7.236, 0.993, 2.942], [0.817, 4.564, 9.066], [6.16, 2.417, 8.967], [5.83, 5.024, 7.382], [4.415, 0.849, 3.034], [6.194, 9.004, 0.863], [9.528, 4.127, 2.655], [6.26, 9.326, 3.794], [0.548, 1.735, 9.961], [3.5, 4.614, 9.198], [4.379, 2.066, 6.128], [8.702, 8.727, 10.048], [6.468, 0.279, 6.256], [0.777, 7.888, 5.013], [0.818, 10.095, 9.855], [10.45, 4.858, 5.567], [10.63, 2.294, 4.424], [1.849, 3.696, 3.45], [0.144, 7.425, 10.741], [2.505, 4.834, 6.329], [3.337, 7.756, 6.288]], "Zn": [[7.291, 2.019, 1.246], [11.023, 5.546, 10.635], [9.098, 0.026, 2.946], [4.722, 0.575, 7.231], [4.97, 1.153, 9.918], [9.775, 8.17, 0.712], [2.135, 6.439, 5.325]]}}, "structure_relaxed_by_dft": {"cubic_cell_side_angstrom": 11.024, "positions_angstrom": {"In": [[9.658, 2.065, 9.648], [10.145, 4.854, 7.856], [2.248, 3.449, 10.311], [7.36, 8.133, 2.265], [10.067, 9.617, 8.764], [5.969, 1.556, 4.577], [4.459, 4.097, 5.883], [4.627, 8.693, 7.859], [0.708, 0.284, 0.599], [4.991, 7.207, 11.022], [1.778, 0.65, 8.428], [1.941, 9.27, 6.1], [1.987, 8.441, 10.8], [10.75, 0.535, 5.697], [7.937, 7.016, 9.08], [0.099, 2.85, 2.319], [2.26, 6.144, 8.231], [7.01, 10.003, 9.985], [7.533, 9.501, 5.572], [6.021, 4.967, 3.021], [2.544, 10.976, 3.232], [5.514, 4.362, 9.135], [1.106, 3.435, 5.487], [2.139, 5.512, 1.961], [9.98, 7.462, 6.258], [3.532, 2.764, 2.501], [5.858, 10.702, 2.011], [1.333, 8.306, 3.222], [8.108, 4.808, 0.491], [8.969, 3.518, 4.733], [7.536, 1.683, 7.45], [6.869, 6.256, 5.932], [4.687, 7.809, 4.079], [9.544, 6.134, 3.354]], "O": [[9.042, 9.328, 1.99], [0.26, 6.75, 2.399], [6.581, 3.788, 1.463], [5.907, 8.197, 6.124], [0.226, 6.805, 7.784], [3.101, 7.102, 0.911], [3.228, 1.687, 9.622], [3.184, 10.372, 7.365], [1.917, 1.495, 1.895], [9.016, 10.818, 4.909], [10.209, 1.005, 1.748], [0.369, 10.241, 7.272], [0.801, 4.255, 0.789], [8.841, 2.888, 0.236], [1.099, 1.787, 6.765], [8.48, 6.127, 7.252], [8.578, 6.603, 1.49], [3.233, 9.27, 4.259], [5.107, 5.876, 4.767], [8.769, 8.849, 7.283], [6.165, 8.093, 9.185], [4.971, 3.367, 3.868], [0.972, 10.434, 4.431], [5.413, 10.643, 8.766], [7.349, 2.736, 5.65], [3.412, 7.81, 9.402], [6.351, 0.703, 0.238], [1.747, 9.678, 1.625], [9.223, 5.448, 9.811], [3.516, 4.098, 0.99], [8.595, 7.66, 4.623], [8.634, 0.315, 8.952], [5.651, 6.868, 2.232], [2.802, 6.728, 3.562], [9.307, 2.881, 7.791], [6.48, 5.762, 10.355], [7.727, 5.21, 4.273], [7.273, 0.998, 2.923], [0.89, 4.575, 9.048], [6.26, 2.472, 8.915], [5.745, 5.017, 7.218], [4.416, 0.825, 3.012], [6.055, 9.039, 0.71], [9.54, 4.122, 2.741], [6.254, 9.33, 3.631], [0.627, 1.735, 10.018], [3.543, 4.837, 9.295], [4.365, 2.027, 6.034], [8.749, 8.713, 10.138], [6.47, 0.216, 6.221], [0.719, 7.746, 5.161], [0.921, 10.099, 9.909], [10.454, 4.805, 5.672], [10.643, 2.239, 4.438], [1.849, 3.775, 3.487], [0.214, 7.453, 10.672], [2.495, 4.765, 6.349], [3.072, 7.543, 6.737]], "Zn": [[7.457, 2.056, 1.269], [0.011, 5.567, 10.595], [9.118, 11.005, 2.984], [4.707, 0.577, 7.18], [5.051, 1.247, 9.895], [9.87, 8.088, 0.777], [2.204, 6.365, 5.328]]}}, "run_times": ["r²SCAN response to a field in our DFT code, 4 runs (97 to 99 atoms): 29 to 37 s each on one H100."]}